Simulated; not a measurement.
{"material": "A free film of hexagonal (P-3m1) La2O3 with (01-11) faces, 6 layers of cations thick, with its lattice free, bare", "series": ["A free film of hexagonal (P-3m1) La2O3 with (01-11) faces, 6 layers of cations thick, bare. What changes is the strain."], "method": "Plane-wave PAW DFT in VASP 6.6.1, with static nuclei and a 600 eV cutoff, on a neutral periodic film of La12O18 with 14 Å of vacuum and a dipole correction. It was cut from the crystal's r²SCAN+rVV10 structure (indexed on a cell of 3.927, 3.927 and 6.079 Å at 90.0°, 90.0° and 120.0°), with a face of 3.927 × 7.237 Å at 74.3°. Energies are on a 3×1 k-mesh that is shifted off Γ. Levels are on a 4×2 one with Γ, which can miss a band's edge, and so are HSE06's energies, as differences from r²SCAN+rVV10's. One-shot HSE06 is HSE06's energy and levels on r²SCAN+rVV10's orbitals, without self-consistency. There is no vibrational energy, substrate or electrode. It began as the film that was found at that lattice with the help of the learned potential PET-MAD, whose search is in its own record, and r²SCAN+rVV10 then relaxed its atoms and its face's cell, with steps from PET-MAD. Areas are those before that, and its bonds are compared with the crystal's with that strain undone. Every atom was free, with no symmetry. The other functionals' values are single points on that structure and on its crystal's. By our own marks, a film keeps its phase if at most a twentieth of its middle layers' bonds break, as few are new, and as vectors they lie within 0.35 Å of the crystal's on average. A bond that moves by over 1.2 Å counts as broken.", "known_errors": ["r²SCAN+rVV10's bare surface energies, as means over Wulff shapes, against 17 measured on oxides, nearly all by calorimetry on powders: 28% off on average (our mark is 25%), and 7 are too large in size; the changes between them are 79% off (mark 50%), and 37 of 49 go the right way. This missed our marks. The measurements disagree too: monoclinic ZrO2 has 3.45 J/m² by its heat of solution (Radha et al., 2009), and 1.93 by that of adsorbing water (Drazin and Castro, 2015).", "r²SCAN+rVV10's shifts of the outer atoms, against 18 from diffraction on TiO2, Al2O3, MgO and ZnO: 64% off on average (our mark is 40%), and 12 are too large in size; 16 of 18 have the right sign. This missed our marks.", "The crystals' ionisation energies in HSE06, one-shot or self-consistent, against 9 from photoemission on oxides and GaN: 7% off on average (our mark is 10%), and 3 are too large in size; the changes between them are 71% off (mark 50%), and 24 of 27 go the right way. This missed our marks.", "A search with twice the effort, from another seed, found a lower form, by over 0.02 J/m², in 0 of 40 bare films that keep their phase. The largest gain was 0.00 J/m², or 0% of their mean surface energy.", "The records give the forms so found, but a film with no such start may have missed as much.", "In PBEsol, Quantum ESPRESSO's energies for each area differ from VASP's by 1.1% on average, in 82 of our bare films.", "On average over the 28 of our bare La2O3 films that had both, one-shot HSE06 differs from self-consistent HSE06 by 0.1% in the energy for each area, +0.13 eV (+2.4%) in the ionisation energy and +0.15 eV (+3.5%) in the gap."], "thickness_at_the_crystal's_density_nm": 1.78, "r²SCAN+rVV10_phase": "Of the 48 bonds that its middle has as cut, it has broken 0, and it has made 0 new. As vectors they lie 0.11 Å from the crystal's. The coordination there is 5.9. So it keeps its phase.", "energies": {"about": "The film's energy over that of its crystal, for the area of its two faces, so it's their mean.", "surface_energy_J_per_m2": {"r²SCAN+rVV10": 0.907, "r²SCAN": 0.737, "PBEsol": 0.68, "LDA": 0.791, "one-shot HSE06": 0.651, "HSE06": 0.652, "spread_as_percent_of_the_main_value": 28}, "the_compound's_usual_phase": "hexagonal (P-3m1)", "the_film's_energy_over_that_phase's_crystal_meV_per_cation": {"r²SCAN+rVV10": 258.1, "r²SCAN": 209.6, "PBEsol": 193.6, "LDA": 225.2, "one-shot HSE06": 185.2, "HSE06": 185.6}}, "r²SCAN+rVV10_stress": {"principal_strains_percent": [-0.87, -1.89], "energy_gained_by_freeing_the_lattice_meV_per_cation": 7.2}, "levels_eV": {"the_top's_vacuum_over_the_bottom's": {"r²SCAN+rVV10": 0.0, "r²SCAN": 0.0, "PBEsol": 0.0, "LDA": 0.0, "HSE06": 0.0}, "about_the_edges": "Against the vacuum beside each face. The film's own edges are its last filled and first empty levels, wherever in the film they lie. The crystal's edges are those of the bulk, placed by the mean potential at the middle layers' cations, so they leave out surface states and confinement.", "the_film's_own_edges": {"r²SCAN+rVV10": {"top": {"ionisation_energy": 5.17, "electron_affinity": 1.23}, "bottom": {"ionisation_energy": 5.17, "electron_affinity": 1.23}, "gap": 3.93}, "one-shot HSE06": {"top": {"ionisation_energy": 5.88, "electron_affinity": 1.05}, "bottom": {"ionisation_energy": 5.87, "electron_affinity": 1.05}, "gap": 4.83}, "HSE06": {"top": {"ionisation_energy": 5.77, "electron_affinity": 1.03}, "bottom": {"ionisation_energy": 5.76, "electron_affinity": 1.03}, "gap": 4.73}}, "the_crystal's_edges": {"r²SCAN+rVV10": {"top": {"ionisation_energy": 5.34, "electron_affinity": 1.08}, "bottom": {"ionisation_energy": 5.33, "electron_affinity": 1.08}, "gap": 4.25}, "one-shot HSE06": {"top": {"ionisation_energy": 6.05, "electron_affinity": 0.55}, "bottom": {"ionisation_energy": 6.04, "electron_affinity": 0.55}, "gap": 5.5}, "HSE06": {"top": {"ionisation_energy": 5.95, "electron_affinity": 0.57}, "bottom": {"ionisation_energy": 5.95, "electron_affinity": 0.57}, "gap": 5.38}}}, "r²SCAN+rVV10_structure": {"about": "Coordinations are Hoppe's effective ones, with their weighted bond lengths. An anion's charge is Bader's, with its hydrogens'. A face's anions are those down to 1.2 Å under its outer layer of cations.", "space_group_within_0.05_A": "P-1", "its_cut_leaves_two_like_faces": true, "the_crystal": {"coordination": 6.0, "bond_A": 2.45, "bader_charge_e": 2.08, "anions": ["2 O on 4 cations at 2.38 Å, -1.36 e", "1 O on 6 cations at 2.71 Å, -1.43 e"]}, "layers_of_cations_from_the_top": {"coordination": [5.1, 6.0, 5.9, 5.9, 6.0, 5.1], "bond_A": [2.408, 2.443, 2.44, 2.44, 2.443, 2.408], "bader_charge_e": [2.07, 2.08, 2.07, 2.07, 2.08, 2.07]}, "spacings_between_them_A": [2.974, 3.066, 3.012, 3.067, 2.974], "their_changes_from_the_crystal's_percent": [0.2, 3.3, 1.5, 3.3, 0.2], "each_face's_anions_and_any_foreign_ones_inside": {"top": ["1 O on 3 cations at 2.34 Å, -1.36 e", "1 O on 4 cations at 2.35 Å, -1.34 e", "1 O on 5 cations at 2.68 Å, -1.44 e"], "bottom": ["1 O on 3 cations at 2.34 Å, -1.36 e", "1 O on 4 cations at 2.35 Å, -1.34 e", "1 O on 5 cations at 2.68 Å, -1.44 e"]}, "cell_A": [[3.854, -0.004, 0.0], [1.92, 6.902, 0.0], [0.0, 0.0, 30.9]], "fractional_positions": {"O": "0.9719 0.0648 0.7736; 0.1978 0.6150 0.7395; 0.4059 0.1972 0.7135; 0.5910 0.8288 0.6780; 0.8103 0.3896 0.6527; 0.0214 0.9675 0.6151; 0.2216 0.5683 0.5814; 0.4325 0.1463 0.5461; 0.6498 0.7117 0.5188; 0.8356 0.3414 0.4812; 0.0528 0.9068 0.4539; 0.2636 0.4848 0.4186; 0.4640 0.0855 0.3849; 0.6749 0.6634 0.3473; 0.8943 0.2243 0.3220; 0.0793 0.8559 0.2865; 0.2873 0.4382 0.2605; 0.5133 0.9884 0.2264", "La": "0.5533 0.9007 0.7525; 0.8247 0.3611 0.7359; 0.1756 0.6585 0.6563; 0.4401 0.1311 0.6397; 0.8018 0.4069 0.5560; 0.0661 0.8801 0.5415; 0.4192 0.1730 0.4585; 0.6835 0.6462 0.4440; 0.0452 0.9220 0.3603; 0.3097 0.3946 0.3437; 0.6606 0.6920 0.2641; 0.9320 0.1524 0.2475"}}, "run_times": ["a crystal's r²SCAN+rVV10 relaxation in VASP, with steps from PET-MAD (5 atoms): 461 s on 8 vCPUs (AMD EPYC).", "a search of the faces with the learned potential PET-MAD, 2 runs (30 atoms): 106 to 132 s each on 16 vCPUs (AMD EPYC).", "a film's r²SCAN+rVV10 relaxation in VASP, with steps from PET-MAD, 2 runs (30 atoms): 1,493 to 2,080 s each on 16 vCPUs (AMD EPYC).", "a film's single points in VASP, in r²SCAN+rVV10, r²SCAN, PBEsol and the LDA, with Bader's charges by critic2 (30 atoms): 648 s on 16 vCPUs (AMD EPYC).", "a film's one-shot HSE06 single point in VASP, after one in r²SCAN+rVV10 (30 atoms): 833 s on 16 vCPUs (Intel Xeon).", "a film's HSE06 single point in VASP, after one in r²SCAN+rVV10 (30 atoms): 4,346 s on 32 vCPUs (AMD EPYC).", "a crystal's single points in VASP, in r²SCAN+rVV10, r²SCAN, PBEsol and the LDA, with Bader's charges by critic2, 2 runs (5 atoms): 144 to 186 s each on 8 vCPUs (AMD EPYC).", "a crystal's one-shot HSE06 single point in VASP, after one in r²SCAN+rVV10, 2 runs (5 atoms): 117 to 155 s each on 8 vCPUs (AMD EPYC).", "a crystal's HSE06 single point in VASP, after one in r²SCAN+rVV10, 2 runs (5 atoms): 1,237 to 1,448 s each on 16 vCPUs (AMD EPYC)."]}